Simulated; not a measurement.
{"formula": "AlTi4N3", "space_group": "P6_3/mmc", "property": "Seebeck coefficient against doping and temperature", "of": {"carriers": "holes"}, "method": {"name": "Boltzmann equation at a constant relaxation time, on r²SCAN's bands with spin–orbit coupling", "program": "The DFT code and BoltzTraP2 26.3.1", "known_error": "In our tests on six undoped semimetals at 300 K, it had the wrong sign in four, and missed the measured coefficients by 9 to 177 μV/K. Our only test on a doped crystal whose bands overlap by over 0.1 eV in r²SCAN was Cu₃SbSe₄, which is really a semiconductor, and there it missed measured coefficients by up to 340 μV/K. Our checks add no k-points between the lines that a note describes, so a value can occasionally be off by several times what they show, above all where many bands cross near an edge, as in a supercell."}, "notes": ["Each mass is that of one parabolic band with as many holes and the same conductivity or Seebeck coefficient. Those are of the holes alone, and count the undoped crystal's own among them.", "The values without an axis are for grains of all orientations side by side.", "While one sign of carrier conducts, the coefficient depends on how the relaxation time changes with energy, and not on its length. The second set of values has scattering in proportion to the density of states, which in doped crystals missed measurements by more, nearly always falling short, and sometimes had the wrong sign. Among undoped semimetals it had the measured sign in CoSi, NbP, NbAs and TaAs, but on r²SCAN's bands not in Fe₂VAl.", "Doping only moves the Fermi level in the static crystal's bands, which is crude at 10²¹ per cm³. Phonon drag and polarons are left out, and whether the crystal can be so doped or so heated isn't calculated."], "caution": "Some of these results are doubtful; see the notes after them.", "structure": {"cell": {"a": 2.98, "c": 23.405}, "sites": [["Al", "2c", "1/3", "2/3", 0.25], ["Ti", "4e", 0, 0, 0.1544], ["Ti", "4f", "1/3", "2/3", 0.0539], ["N", "2a", 0, 0, 0], ["N", "4f", "1/3", "2/3", 0.6052]], "relaxed_in": "r²SCAN", "starting_structure": "a measured one from the Crystallography Open Database"}, "values": {"net_doping_per_cm3": [1e+18, 1e+19, 1e+20, 1e+21], "seebeck_coefficient_microvolt_per_K": {"300 K": [-8, -7, -4, 11], "600 K": [-31, -30, -27, -2], "900 K": [-43, -42, -40, -18]}, "seebeck_coefficient_with_scattering_by_density_of_states_microvolt_per_K": {"300 K": [-27, -27, -27, -13], "600 K": [-31, -31, -32, -29], "900 K": [-28, -29, -29, -31]}, "seebeck_coefficient_by_axis_microvolt_per_K": {"a": {"300 K": [-15, -15, -10, 12], "600 K": [-45, -45, -42, -8], "900 K": [-58, -57, -55, -28]}, "c": {"300 K": [6, 6, 7, 11], "600 K": [-1, -1, 0, 9], "900 K": [-9, -8, -7, 2]}}, "conductivity_over_relaxation_time_1e18_per_ohm_m_s": {"300 K": [56, 56, 56, 60], "600 K": [66, 66, 65, 63], "900 K": [76, 76, 76, 71]}, "conductivity_over_relaxation_time_by_axis_1e18_per_ohm_m_s": {"a": {"300 K": [53, 53, 52, 55], "600 K": [66, 66, 65, 60], "900 K": [79, 79, 78, 71]}, "c": {"300 K": [62, 62, 62, 69], "600 K": [66, 66, 66, 69], "900 K": [71, 71, 71, 71]}}, "undoped_seebeck_coefficient_microvolt_per_K": {"300 K": -8, "600 K": -31, "900 K": -43}, "undoped_seebeck_coefficient_with_scattering_by_density_of_states_microvolt_per_K": {"300 K": -27, "600 K": -31, "900 K": -28}, "undoped_seebeck_coefficient_by_axis_microvolt_per_K": {"a": {"300 K": -15, "600 K": -46, "900 K": -58}, "c": {"300 K": 6, "600 K": -1, "900 K": -9}}, "undoped_conductivity_over_relaxation_time_1e18_per_ohm_m_s": {"300 K": 56, "600 K": 66, "900 K": 76}, "undoped_conductivity_over_relaxation_time_by_axis_1e18_per_ohm_m_s": {"a": {"300 K": 53, "600 K": 66, "900 K": 79}, "c": {"300 K": 62, "600 K": 66, "900 K": 71}}, "undoped_carriers_of_each_sign_per_cm3": {"300 K": 4.2e+20, "600 K": 6.2e+20, "900 K": 9.4e+20}, "fermi_level_below_the_valence_band_top_eV": {"300 K": [0.15, 0.15, 0.15, 0.22], "600 K": [0.14, 0.14, 0.15, 0.21], "900 K": [0.14, 0.14, 0.15, 0.2]}, "conductivity_mass_in_electron_masses": {"300 K": [0.52, 0.52, 0.55, 0.76], "600 K": [0.72, 0.72, 0.74, 0.92], "900 K": [0.97, 0.97, 0.98, 1.1]}, "seebeck_mass_in_electron_masses": {"300 K": [1.6, 1.6, 1.7, 1.8], "600 K": [1.7, 1.7, 1.7, 1.7], "900 K": [1.7, 1.7, 1.7, 1.8]}, "highest_power_factor_over_relaxation_time_1e10_W_per_m_K2_s": {"300 K": 0.75}, "doping_at_that_power_factor_per_cm3": {"300 K": 1e+21}, "seebeck_coefficient_at_that_power_factor_microvolt_per_K": {"300 K": 11}, "overlap_of_these_bands_eV": 0.35}, "ground_state": {"method": "r²SCAN", "program": "dft", "energy_above_hull_meV_per_atom": 0, "magnetic_order": "none"}, "notes_on_the_results": {"notes": ["The undoped crystal's own electrons and holes change the coefficient by 10 μV/K or more up to 10²¹ per cm³ at 300 K, up to 10²¹ at 600 K and up to 10²¹ at 900 K, and the second set's often at heavier doping and lower temperature too. Those values, of which some even have their sign reversed, hang on the overlap, and on giving electrons and holes the same relaxation time. r²SCAN can close a real gap. HSE06 gives these bands no gap.", "The bands have an overlap of 0.35 eV, against an overlap of 0.36 eV without spin–orbit coupling. A narrow gap or an overlap can change much with the method, and these results with it.", "The sums count the calculated bands' states within 1.2 eV of the band edges, with BoltzTraP2's limit on the Fermi function's argument (fd._FD_XMAX) set to 60. For the second set, our script finds the mean squared velocity at each energy in bins of 0.005 meV, on up to eight randomly shifted k-meshes.", "BoltzTraP2 interpolated the bands from 1,836 k-points that symmetry leaves distinct, and misses further points near the edges by about 2 meV. The crystal's lattice planes lie up to 23.4 Å apart, so each k-point near a band edge was put on a line of 16 across the zone, at right angles to those planes. As a check, the sums were repeated with lines of half as many, and with a Fourier series that is smoother from one line to the next, and on a coarser mesh of the interpolated bands, each time with other random shifts. That changes the given tables of Seebeck coefficients and conductivities by 2% or less, with a coefficient's size taken as at least 86 μV/K and at most 500.", "If the real crystal has a gap, even HSE06 may leave it too narrow or closed, since the structure was relaxed without one, which can move the bonds that set it.", "The undoped values hang on the overlap, and the coefficient above all on the assumption that electrons and holes have the same relaxation time.", "The highest power factor is sought among the dopings of 10¹⁷ to 10²¹ per cm³ that give the coefficient the carriers' own sign, and leave the Fermi level within 0.5 eV of the overlap. At 300 K it is still rising at one of those limits. At 600 and 900 K there is no such doping. At 300 K its coefficient is under 100 μV/K in size, so the carriers' own conduction of heat would leave a poor thermoelectric.", "The remaining notes are on the crystal's structure and ground state.", "The ground state's bands, in r²SCAN, touch or overlap only slightly, and that functional can close a real gap."]}, "run_times": {"this_property": ["r²SCAN+SOC single point with band energies, 9 runs (16 atoms, 392 k-points): from 57 s (bands at 40 k-points) to 9.8 min (bands at 245 k-points) on 16 vCPUs, summing to 48 min.", "BoltzTraP2, band interpolation and Boltzmann transport, 4 runs (16 atoms, 16 bands): from 1.9 min to 3.0 min (both of those: 1,836 irreducible k-points) on 4 vCPUs (AMD EPYC), summing to 10 min.", "Together these used 14 vCPU-hours."]}}